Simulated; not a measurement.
{"reaction": "[TeOF₂(OH)₃]⁻ + 2 H⁺ + 2 e⁻ ⇌ [TeF₂(OH)₃]⁻ + H₂O", "what": "Reduction of Te(VI) with 2 × fluoride, at a net charge of −1, to Te(IV), with a proton for each electron", "ligand": {"name": "fluoride", "as_a_neutral_molecule": "HF", "SMILES_without_its_movable_protons,_and_with_its_donors_numbered": "[F-:1]"}, "about": "An equilibrium in water at 25 °C and infinite dilution, of the sort that decides what wet etches, cleans and polishes dissolve and keep in solution. A complex here has one central atom, and is given in its lowest form found, with whatever number of bound waters that has. Ions and ligands are crossed to fill series, so many of these species would really precipitate, polymerise or react further, or form too slowly to be seen, and none of that is considered.", "series": ["Reduction of M(VI) with 2 × fluoride, at a net charge of −1, to M(IV), with a proton for each electron", "Reduction of Te(VI) with 2 × L, at a net charge of −1, to Te(IV), with a proton for each electron", "Reduction of Te(VI) with n × fluoride, at a net charge of −1, to Te(IV), with a proton for each electron", "Reduction of Te(VI) with 2 × fluoride, at a net charge of q, to Te(IV), with a proton for each electron"], "method": {"solvent": "There are two models of the water, both inside a continuum. The fuller one gives each solute 12 explicit outer waters, beyond any that are bound to its centre. The other has no outer waters. The continuum has no hydrogen bonds, and hydrates small or highly charged ions too weakly, so without outer waters a reaction that neutralises charge is often too favourable by many powers of ten.", "structures": "The learned potential OrbMol-v2, with a cheap continuum and corrections from DFT, searched the number of bound waters, the donors, the protons' places, the shape and the conformation. The lowest forms were then relaxed in B3LYP-D4 by PySCF, in C-PCM water with SMD's radii, with def2-SVP on H to F, def2-TZVP on heavier atoms (less the main groups' f functions), and diffuse functions on N, chalcogens and halogens. They were ranked by their free energy in ωB97M-V, the main method, less 8 kJ/mol for each bound water, which is our estimate of its gain from outer waters. The lowest was given outer waters, as were any close second and any likely form with one or two more bound waters, which may last only among outer ones. The lowest of those was then taken, by that method and the potential's vibrations, or by DFT's own where those were in doubt. It's used in every method. The model with no outer waters uses the form from which that cluster was begun, which needn't be its own lowest. Except under its clusters, a species is described below as it is with no outer waters.", "outer_waters": "The learned potential searched about 250 arrangements of the outer waters on that form, and B3LYP-D4 relaxed the whole of the likeliest cluster in which the solute keeps its protons and ligands. Its vibrations are from one-sided differences of DFT's forces, less the potential's estimate of their anharmonic error. A solute X has the chemical potential of X(H₂O)₁₂, less that of (H₂O)₁₂ at a twelfth of the liquid's concentration. One minimum so stands for the liquid's many arrangements. Bound waters may come off as it relaxes, which leaves more than 12 outer ones, and those further ones are subtracted at water's own chemical potential. The solute's conformation isn't searched again among the waters, so it may keep an inner hydrogen bond that they would really open. A free ligand, or an ion with only water's ligands, usually has the mean of two or three independent searches. Any CCSD(T) value with outer waters is ωB97M-V's, plus what CCSD(T) changes in the reaction without them, in which each proton is for this counted as H₃O⁺ less H₂O. There is none if a species has another form among the waters.", "free_energies": "All methods share the terms for nuclear motion: a rigid rotor with B3LYP-D4's unscaled harmonic vibrations, from differences of its forces, with Grimme's free-rotor entropy for modes under about 100 cm⁻¹. Small imaginary wavenumbers, which waters' nearly free turns often give, count as real. The terms include the spin's multiplicity and the symmetry number, which for a complex and its clusters is that of its donors on the nearest ideal polyhedron, halved if it's chiral and its ligand isn't. A linear complex has the whole molecule's, if that is larger. Other forms, conformers and orbital degeneracy aren't counted. Solutes are at 1 mol/L, and water is the pure liquid.", "energies": "Final energies are single points by PySCF, in the def2-TZVPD basis with density fitting, in SMD's continuum of water at 25 °C, with SMD18's radii for Br and I and at least 2 Å for each metal. Elements past Kr have def2's scalar-relativistic core potentials, and there is no other relativity, no spin–orbit coupling and no counterpoise correction. The second continuum is C-PCM, with 1.2 times the van der Waals radii (1.32 Å for H, and at least 2.4 Å for metals) and no surface tensions. The values in a vacuum are on the same structures. There most ions with two or more negative charges don't bind their last electrons, which only the basis holds in. CCSD(T) is a composite estimate of its basis limit in a vacuum, with ωB97M-V's solvation energy added: Hartree–Fock in quadruple zeta, MP2's correlation extrapolated from triple and quadruple zeta (both by PySCF), and Psi4's DLPNO-CCSD(T) less its local MP2 in triple zeta, with its normal cut-offs, but for a tight one on pairs and looser ones on triples. The bases are jun-cc-pV(n+d)Z for H, B to F and Al to Cl, cc-pwCVnZ for the d block, and aug-cc-pwCVnZ less its highest diffuse shell for the heavier p block, with core potentials from Cu on. The d block's outer cores and the heavier p block's d shells are correlated, and other cores are frozen. On 14 small reactions of ours, the local approximation was 0.014 eV (0.6% of their mean size) from canonical CCSD(T) on average, and at most 0.04 eV (3%), and bound every complex a little too weakly.", "water": "With outer waters, a water molecule's chemical potential is the step from (H₂O)₁₂ to (H₂O)₁₃, by the means of about 16 searches of each. Without them, it's that of one molecule in the continuum, at 55.34 mol/L.", "electrons": "The electron is at the standard hydrogen electrode, with H₂ gas at 1 bar calculated in the same method.", "properties": "Charges, spins and Wiberg's bond orders are of ωB97M-V's orbitals in SMD, in intrinsic atomic orbitals that are built on the free atoms' Hartree–Fock orbitals. The frontier levels are that calculation's too, where the lowest empty one is often a diffuse state, and the dipole is about the centre of mass.", "tests": "Of 464 species that were searched again with twice the starts, 13 came out over 14 kJ/mol lower with outer waters, which is 2.5 powers of ten in a constant, and 13 as much higher. The largest fall was 25 kJ/mol. Of 925 searches of outer waters on ions that had several, 1 ended over 25 kJ/mol above their middle one, or the lower of two. Such a stray is left out, but wouldn't be noticed in a complex with a ligand, which nearly always has only one. In 189 reactions with no outer waters, ωB97M-V/def2-QZVPPD was 2.9 kJ/mol from the main method on average (4.2% of their free energies' mean size). In 189 reactions with no outer waters, ωB97M-V by Psi4 was 0.9 kJ/mol from the main method on average (1.3% of their free energies' mean size).", "runs": "The runs below include those on rival forms, whose warnings needn't apply to the forms that are used."}, "results": [{"model": "with 12 outer waters", "equation": "[TeOF₂(OH)₃]⁻ + 2 H⁺ + 2 e⁻ ⇌ [TeF₂(OH)₃]⁻ + H₂O", "known_error": "Against 76 potentials that were measured, or follow from measured constants, ωB97M-V's values with 12 outer waters were 0.20 V off on average (34% of their mean size), with a mean error of +0.12. The other methods' average misses were: PBE0-D3(BJ) 0.19, r²SCAN-D4 0.31, CCSD(T) 0.08 (on 12). Between like-charged cases that differ only in the ion or the ligand, the 104 changes were off by 35% of their measured mean size, and 96% of the 83 of 0.2 V or more had the right sign. Within one oxidation state, the 46 changes were off by 14% of their measured mean size, and 100% of the 35 of 0.2 V or more had the right sign. The check of ωB97M-V, whose marks were 0.3 V, 50% and 85%, was passed. For the 6 with this case's charges, the mean error was +0.17, with a standard deviation of 0.39. Too few have this ion or this ligand to give an error for those.", "scatter": "Independent searches of one solute's outer waters scatter by about 6 kJ/mol, which here is a standard deviation of about 0.04 in the value.", "standard potential against the hydrogen electrode, in V": {"ωB97M-V": 1.09, "PBE0-D3(BJ)": 1.14, "r²SCAN-D4": 1.01, "CCSD(T)": 1.0}, "agreement": "The 4 methods agree in sign, and span 0.14, or 13% of ωB97M-V's value. They share the structures and the model of the water, whose errors aren't in that spread."}, {"model": "with no outer waters", "equation": "[TeOF₂(OH)₃]⁻ + 2 H⁺ + 2 e⁻ ⇌ [TeF₂(OH)₃]⁻ + H₂O", "known_error": "Against 76 potentials that were measured, or follow from measured constants, ωB97M-V's values with no outer waters were 0.47 V off on average (83% of their mean size), with a mean error of +0.43. The other methods' average misses were: PBE0-D3(BJ) 0.36, r²SCAN-D4 0.27, LC-ωPBE-D3(BJ) 0.44, CCSD(T) 0.29 (on 12). Between like-charged cases that differ only in the ion or the ligand, the 104 changes were off by 29% of their measured mean size, and 99% of the 83 of 0.2 V or more had the right sign. Within one oxidation state, the 46 changes were off by 18% of their measured mean size, and 100% of the 35 of 0.2 V or more had the right sign. The check of ωB97M-V, whose marks were 0.3 V, 50% and 85%, was missed. For the 6 with this case's charges, the mean error was +0.29, with a standard deviation of 0.45. Too few have this ion or this ligand to give an error for those.", "standard potential against the hydrogen electrode, in V": {"ωB97M-V": 1.06, "PBE0-D3(BJ)": 1.07, "r²SCAN-D4": 0.93, "LC-ωPBE-D3(BJ)": 1.01, "CCSD(T)": 0.98}, "agreement": "The 5 methods agree in sign, and span 0.14, or 13% of ωB97M-V's value. They share the structures and the model of the water, whose errors aren't in that spread.", "in_another_continuum": {"ωB97M-V in C-PCM": 1.06}}], "change_per_unit_of_pH_V": -0.059, "free_energy's_parts_kJ_per_mol, with H₂ as the reductant": {"ωB97M-V energy in a vacuum": -210.7, "ωB97M-V SMD solvation": -9.8, "B3LYP-D4 nuclear motion, with spin and symmetry": 15.0, "total with no outer waters": -205.5, "ωB97M-V change to the model with outer waters": -5.0, "total with 12 outer waters": -210.5}, "species": [{"species": "[TeOF₂(OH)₃]⁻", "spin": "singlet", "coordination_number": 6, "shape": "octahedral", "opposite_each_other": ["F and OH", "F and OH", "O and OH"], "bonds_to_the_centre": [{"donor": "F", "B3LYP-D4_lengths_Å": [1.991, 1.995], "ωB97M-V_bond_orders": [0.42, 0.41]}, {"donor": "O", "B3LYP-D4_lengths_Å": [1.837], "ωB97M-V_bond_orders": [0.99]}, {"donor": "OH", "B3LYP-D4_lengths_Å": [1.968, 1.976, 1.983], "ωB97M-V_bond_orders": [0.6, 0.59, 0.6]}], "ωB97M-V_charges_e": {"Te": 2.86, "F, on average": -0.65, "OH, on average": -0.48, "O": -1.11}, "most_positive_proton": {"on": "O", "ωB97M-V_charge_e": 0.416, "B3LYP-D4_bond_length_Å": 0.975}, "ωB97M-V_levels_eV": {"highest filled": -10.774, "lowest empty": -0.36}, "ωB97M-V_dipole_D": 9.2, "ωB97M-V_SMD_solvation_energy_kJ_per_mol": -297.3, "CCSD_T1_diagnostic": 0.0159, "B3LYP-D4_zero_point_energy_kJ_per_mol": 122.5, "symmetry_number": 1, "searched": {"relaxations by the learned potential": 264, "constitutions ranked by DFT": 9, "forms that DFT began to relax": 7}, "B3LYP-D4_harmonic_wavenumbers_cm⁻¹": "162 170 180 186 228 253 259 265 278 283 300 324 464 472 548 562 572 757 985 1008 1024 3727 3733 3735", "B3LYP-D4_atoms_Å": "Te 0.000 0.000 0.000; F 1.472 -0.307 1.305; F 1.189 1.437 -0.707; O 1.054 -1.190 -1.185; O -0.872 1.133 1.155; O -0.899 -1.632 0.635; O -1.262 0.339 -1.482; H 1.735 -0.664 -1.645; H -0.566 -2.416 0.162; H -1.002 -0.179 -2.266", "its_clusters_with_outer_waters": [{"hydrogen_bonds_given_to_the_outer_waters": 3, "hydrogen_bonds_taken_from_them": 5, "ωB97M-V_charge_on_them_e": -0.08, "B3LYP-D4_bonds_to_the_centre_Å": {"F": [1.98, 1.989], "O": [1.855], "OH": [1.957, 1.966, 1.968]}, "ωB97M-V_chemical_potential_less_that_with_no_outer_waters_kJ_per_mol": 11.5}], "the_first_cluster's_B3LYP-D4_atoms_Å": "Te 0.000 0.000 0.000; F 1.618 -0.165 1.129; F 0.830 1.652 -0.734; O 1.145 -0.929 -1.300; O -0.809 1.010 1.328; O -0.586 -1.736 0.685; O -1.480 0.216 -1.279; H 0.958 -0.658 -2.249; H -0.705 -2.389 -0.070; H -1.486 -0.489 -1.987; O -3.187 -2.098 1.526; H -2.242 -1.949 1.287; H -3.655 -1.467 0.933; O -3.153 2.320 1.009; H -2.261 1.891 1.075; H -3.695 1.617 0.599; O -3.005 -4.626 0.371; H -3.196 -3.753 0.795; H -3.823 -4.869 -0.089; O -1.636 -1.748 -3.129; H -2.509 -1.869 -3.531; H -1.497 -2.510 -2.510; O 1.685 -3.678 -1.236; H 2.181 -3.869 -2.046; H 1.554 -2.703 -1.242; O -1.062 -3.543 -1.215; H -1.692 -4.121 -0.720; H -0.174 -3.958 -1.255; O 0.236 -1.575 4.269; H 0.057 -1.940 5.148; H -0.607 -1.124 4.000; O -1.973 -0.230 3.423; H -1.539 0.224 2.654; H -2.577 -0.866 2.994; O 2.194 0.379 4.387; H 2.273 0.630 5.318; H 1.492 -0.316 4.375; O 0.678 -0.497 -3.886; H -0.202 -0.936 -3.840; H 0.490 0.425 -4.118; O -4.026 -0.086 -0.221; H -4.654 -0.201 -0.950; H -3.139 -0.005 -0.647; O -4.041 2.756 3.569; H -4.450 3.633 3.553; H -3.729 2.608 2.641"}, {"species": "[TeF₂(OH)₃]⁻", "spin": "singlet", "coordination_number": 5, "shape": "distorted square pyramidal", "opposite_each_other": ["F and OH", "F and OH"], "bonds_to_the_centre": [{"donor": "F", "B3LYP-D4_lengths_Å": [2.141, 2.146], "ωB97M-V_bond_orders": [0.35, 0.35]}, {"donor": "OH", "B3LYP-D4_lengths_Å": [1.985, 2.04, 2.057], "ωB97M-V_bond_orders": [0.68, 0.61, 0.59]}], "ωB97M-V_charges_e": {"Te": 2.12, "F, on average": -0.74, "OH, on average": -0.54}, "most_positive_proton": {"on": "O", "ωB97M-V_charge_e": 0.402, "B3LYP-D4_bond_length_Å": 0.974}, "ωB97M-V_levels_eV": {"highest filled": -9.839, "lowest empty": 0.746}, "ωB97M-V_dipole_D": 3.89, "ωB97M-V_SMD_solvation_energy_kJ_per_mol": -276.3, "CCSD_T1_diagnostic": 0.0159, "B3LYP-D4_zero_point_energy_kJ_per_mol": 108.0, "symmetry_number": 1, "searched": {"relaxations by the learned potential": 132, "constitutions ranked by DFT": 6, "forms that DFT began to relax": 6}, "other_forms": [{"form": "[TeOF₂(OH)]⁻", "spin": "singlet", "shape": "seesaw", "donors": {"F": 2, "O": 1, "OH": 1}, "free_energy_above_it_with_no_outer_waters_kJ_per_mol": {"ωB97M-V": -19.8, "PBE0-D3(BJ)": -19.7, "r²SCAN-D4": -16.4, "LC-ωPBE-D3(BJ)": -21.9}}], "B3LYP-D4_harmonic_wavenumbers_cm⁻¹": "57 133 149 151 180 208 216 253 270 302 328 346 450 485 570 835 879 1002 3733 3753 3754", "B3LYP-D4_atoms_Å": "Te 0.000 0.000 0.000; F -1.065 0.686 -1.732; F 0.535 2.039 0.371; O 1.471 -0.571 1.292; O -0.287 -1.933 -0.641; O 1.487 0.108 -1.310; H 0.460 -2.242 -1.181; H 1.100 0.399 -2.155; H 2.267 -0.881 0.827", "forms_compared_with_outer_waters": {"about": "Each is from its own search, and as DFT left it. Their free energies are by ωB97M-V and the learned potential's vibrations, and are unsure by about 10 kJ/mol. ", "forms": [{"form": "[TeF₂(OH)₃]⁻", "spin": "singlet", "shape": "square pyramidal", "donors": {"F": 2, "OH": 3}, "free_energy_kJ_per_mol": 0}, {"form": "[TeOF₂(OH)(H₂O)]⁻", "spin": "singlet", "shape": "square pyramidal", "donors": {"F": 2, "O": 1, "OH": 1, "H₂O": 1}, "free_energy_kJ_per_mol": 7}]}, "its_clusters_with_outer_waters": [{"hydrogen_bonds_given_to_the_outer_waters": 3, "hydrogen_bonds_taken_from_them": 7, "ωB97M-V_charge_on_them_e": -0.23, "B3LYP-D4_bonds_to_the_centre_Å": {"F": [2.208, 2.283], "OH": [1.952, 2.0, 2.04]}, "ωB97M-V_chemical_potential_less_that_with_no_outer_waters_kJ_per_mol": -2.6}], "the_first_cluster's_B3LYP-D4_atoms_Å": "Te 0.000 0.000 0.000; F -1.669 0.563 -1.332; F 1.113 1.955 -0.392; O 1.640 -0.675 1.010; O -0.822 -1.822 0.068; O 0.878 -0.486 -1.674; H -0.174 -2.558 -0.118; H 0.876 0.227 -2.394; H 2.500 -0.661 0.501; O 3.647 1.855 -1.162; H 2.691 1.883 -0.905; H 4.085 2.458 -0.515; O 2.037 3.105 1.870; H 1.639 2.740 1.046; H 2.079 2.323 2.469; O 2.662 -2.482 -1.940; H 2.793 -2.729 -2.868; H 1.986 -1.759 -1.943; O 4.031 -0.709 -0.252; H 3.987 0.189 -0.660; H 3.779 -1.336 -0.961; O 0.908 1.168 -3.708; H 1.731 1.710 -3.756; H 0.165 1.798 -3.548; O 3.290 2.583 -3.748; H 3.542 2.351 -2.818; H 3.943 2.138 -4.308; O 1.665 -3.047 2.303; H 1.710 -2.148 1.883; H 2.494 -3.157 2.790; O 2.060 0.728 3.316; H 2.940 0.485 3.640; H 1.928 0.181 2.500; O -1.313 2.617 -2.953; H -1.536 1.871 -2.341; H -2.031 2.639 -3.602; O 0.933 -3.901 -0.256; H 1.607 -3.530 -0.867; H 1.313 -3.783 0.642; O -1.105 -2.553 2.779; H -1.142 -2.255 1.844; H -0.166 -2.805 2.875; O 4.565 3.458 0.902; H 3.666 3.401 1.320; H 4.685 4.395 0.687"}], "run_times": ["a search by a learned potential (OrbMol-v2, with a cheap continuum), with single points by B3LYP-D4 in C-PCM water in PySCF, 2 runs (3 to 13 atoms): 18 to 106 s each on 8 vCPUs (AMD EPYC).", "relaxation of the likeliest forms by B3LYP-D4 in C-PCM water, in PySCF, 2 runs (3 to 10 atoms): 17 to 269 s each on 4 vCPUs (AMD EPYC).", "a search by a learned potential (OrbMol-v2, with a cheap continuum), with single points and forces by B3LYP-D4 in C-PCM water in PySCF, 2 runs (12 to 13 atoms): 126 to 127 s each on 8 vCPUs (AMD EPYC).", "relaxation of the likeliest forms by B3LYP-D4 in C-PCM water, in PySCF, 2 runs (12 to 13 atoms): 48 to 191 s each on 8 vCPUs (AMD EPYC, Intel Xeon).", "vibrations by B3LYP-D4 in C-PCM water, in PySCF, 5 runs (2 to 10 atoms): 5 to 210 s each on 4 vCPUs (AMD EPYC).", "def2-TZVPD single points in PySCF, in four functionals in SMD water, and in ωB97M-V also in C-PCM and a vacuum, 10 runs (2 to 10 atoms): 5 to 151 s each on 4 vCPUs (AMD EPYC).", "a search of outer waters by a learned potential (OrbMol-v2, with a cheap continuum), 3 runs (42 to 46 atoms): 419 to 691 s each on 32 vCPUs (AMD EPYC, Intel Xeon).", "relaxation with outer waters by B3LYP-D4 in C-PCM water, in PySCF, 3 runs (42 to 46 atoms): 618 to 778 s each on 16 vCPUs (AMD EPYC).", "vibrations with outer waters by B3LYP-D4 in C-PCM water, in PySCF, 3 runs (45 to 46 atoms): 1,182 to 2,032 s each on 32 vCPUs (AMD EPYC, Intel Xeon).", "def2-TZVPD single points in PySCF, in three functionals in SMD water, 3 runs (42 to 46 atoms): 618 to 931 s each on 16 vCPUs (AMD EPYC, Intel Xeon).", "a search for forms with more bound waters by a learned potential (OrbMol-v2, with a cheap continuum), with single points by B3LYP-D4 in C-PCM water in PySCF (12 atoms): 25 s on 8 vCPUs (Intel Xeon).", "relaxation by B3LYP-D4 in C-PCM water, in PySCF (2 atoms): 17 s on 4 vCPUs (AMD EPYC)."]}